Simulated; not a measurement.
{"formula": "Tl3CuNb2Se12", "space_group": "P2_1/c", "property": "relaxed structure and ground state", "method": {"name": "LDA", "program": "dft", "in_general": "The crystal is relaxed with density functional theory in a plane-wave PAW code, using LDA, the local density approximation, with spin. DFT starts from a learned potential's guess (PET-MAD or PET-OMat) where that lies near the starting structure, and from the starting structure too where the guess goes far. A few collinear magnetic orders are tried wherever a moment survives, and the relaxation keeps the starting symmetry unless such an order lowers it. All this is at 0 K, for perfectly ordered crystals, without zero-point energy, spin–orbit coupling, a Hubbard U or long-range dispersion forces.", "caveats": ["Spin–orbit coupling, which is left out, may narrow or close this gap. In our tests on 202 insulators with thallium, pooled over methods from PBE and r²SCAN to hybrids and G₀W₀, it took 0.15 eV off the gap in the median, and up to 1.0.", "Its PAW files were made for PBE, and in tests two programs' LDA formation energies typically differed by 0.01 eV per atom, and by 0.02 in oxides."]}, "values": {"volume_Å3_per_atom": 24.46, "density_g_per_cm3": 6.83, "formation_energy_eV_per_atom": -0.422, "band_gap_eV": 0.77, "least_direct_gap_eV": 0.84, "magnetic_order": "none"}, "structure": {"cell": {"a": 9.334, "b": 12.913, "c": 16.519, "beta": 117.81}, "sites": [["Tl", "4e", 0.1099, 0.0903, 0.2338], ["Tl", "4e", 0.252, 0.5736, 0.9958], ["Tl", "4e", 0.3369, 0.1173, 0.8552], ["Cu", "4e", 0.1054, 0.1865, 0.4275], ["Nb", "4e", 0.2162, 0.7238, 0.2212], ["Nb", "4e", 0.4067, 0.2226, 0.5846], ["Se", "4e", -0.0007, 0.6407, 0.6314], ["Se", "4e", -0.0053, 0.1076, 0.0164], ["Se", "4e", 0.0622, 0.7052, 0.8025], ["Se", "4e", 0.0815, 0.5577, 0.1596], ["Se", "4e", 0.1233, 0.2257, 0.5731], ["Se", "4e", 0.3297, 0.7211, 0.6156], ["Se", "4e", 0.3492, 0.6587, 0.3955], ["Se", "4e", 0.3576, 0.601, 0.822], ["Se", "4e", 0.3616, 0.1552, 0.436], ["Se", "4e", 0.3876, 0.0815, 0.0619], ["Se", "4e", 0.3866, 0.0636, 0.6724], ["Se", "4e", 0.5011, 0.6758, 0.2474]], "relaxed_in": "LDA", "starting_structure": "a measured one from the Crystallography Open Database", "before_relaxation": {"space_group": "P2_1/c", "cell": {"a": 9.575, "b": 13.172, "c": 16.83, "beta": 117.73}, "sites": [["Tl", "4e", 0.1076, 0.0904, 0.2336], ["Tl", "4e", 0.2391, 0.5797, 0.9969], ["Tl", "4e", 0.3253, 0.1179, 0.85], ["Cu", "4e", 0.1068, 0.1846, 0.4272], ["Nb", "4e", 0.2169, 0.7251, 0.2229], ["Nb", "4e", 0.4102, 0.222, 0.5837], ["Se", "4e", 0.0029, 0.6411, 0.6298], ["Se", "4e", 0.0041, 0.1147, 0.0177], ["Se", "4e", 0.0619, 0.7072, 0.8011], ["Se", "4e", 0.0881, 0.562, 0.1612], ["Se", "4e", 0.1307, 0.2258, 0.575], ["Se", "4e", 0.3333, 0.7203, 0.6204], ["Se", "4e", 0.3531, 0.6585, 0.3968], ["Se", "4e", 0.3597, 0.6012, 0.8231], ["Se", "4e", 0.3629, 0.1553, 0.4382], ["Se", "4e", 0.3916, 0.0844, 0.0617], ["Se", "4e", 0.3942, 0.0644, 0.6711], ["Se", "4e", 0.4973, 0.6792, 0.247]]}}, "measured": ["Measured at 175 K: a = 9.575 Å, b = 13.172 Å, c = 16.830 Å and β = 117.73° (McGuire et al., Chemistry of Materials, 2005; COD 4000525). The relaxed volume is 6.3% smaller. In the measured cell, the relaxed fractional coordinates put every atom within 0.16 Å of its measured place."], "notes_on_the_results": {"notes": ["Relaxed Tl₃CuNb₂Se₁₂: space group P2_1/c, 72 atoms in the primitive cell, 24.46 Å³ per atom, 6.83 g/cm³", "Neighbours: Tl1 has 6 Se at 3.00 to 3.35 Å [2 more Se at 3.61 to 3.67 Å]. Tl2 has 9 Se at 3.13 to 3.73 Å and 1 Cu at 3.60 Å [1 more Se at 3.93 Å]. Tl3 has 11 Se at 3.19 to 3.83 Å [1 more Se at 4.36 Å]. Cu has 4 Se at 2.35 to 2.45 Å, 2 Nb at 2.84 and 2.90 Å and 2 Tl at 3.45 and 3.60 Å [CuSe₄ tetrahedron, angles 92 to 117°]. Nb1 and Nb2 have 7 Se at 2.45 to 2.82 Å and 1 Cu at 2.84 to 2.90 Å [distorted NbSe₇ pentagonal bipyramid]. Se1 has 1 Cu at 2.45 Å, 2 Se at 2.51 and 2.73 Å, 1 Nb at 2.56 Å and 2 Tl at 3.26 and 3.35 Å. Se2 has 3 Se (1 at 2.43, 1 at 2.51 and 1 at 2.84 Å, the nearest two 90° apart) and 1 Tl at 3.24 Å. Se3 has 1 Nb at 2.55 Å, 3 Se (1 at 2.73, 1 at 2.95 and 1 at 2.96 Å) and 3 Tl (1 at 3.00, 1 at 3.31 and 1 at 3.59 Å). Se4 and Se9 have 1 Cu at 2.35 to 2.36 Å, 1 Nb at 2.45 Å (Cu–Se–Nb 72 to 74°) and 4 Tl at 3.07 to 3.75 Å. Se5 has 1 Cu at 2.39 Å, 1 Se at 2.43 Å, 1 Nb at 2.56 Å and 2 Tl at 3.61 and 3.70 Å. Se6, Se10 and Se11 have 1 Se at 2.40 to 2.43 Å, 1 Nb at 2.53 to 2.57 Å (Se–Se–Nb 62 to 64°) and 2 Tl at 3.13 to 3.43 Å. Se7 has 2 Se at 2.43 and 2.96 Å, 2 Nb at 2.64 and 2.68 Å and 3 Tl (1 at 3.62, 1 at 3.82 and 1 at 3.89 Å). Se8 has 2 Se at 2.40 and 2.95 Å, 2 Nb at 2.55 and 2.75 Å and 2 Tl at 3.23 and 3.46 Å. Se12 has 1 Se at 2.41 Å and 2 Nb at 2.56 and 2.82 Å. The shortest Nb–Nb distance is 3.55 Å and Tl–Nb 3.86 Å.", "DFT ends in this structure both from the starting structure and from a learned potential's guess.", "Formation energy: −0.422 eV per atom, from hcp Tl (space group P6_3/mmc), fcc Cu (space group Fm-3m), bcc Nb (space group Im-3m) and trigonal Se (space group P3_121).", "Magnetism: no moments survive from a start with parallel spins.", "Band gap (LDA): 0.77 eV, indirect, from a point near k = (0.31, 0, −0.73) to a point near k = (0.5, 0.46, −0.04). At their nearest, the two edges' k-points lie 0.26 Å⁻¹ apart. The least direct gap is 0.84 eV, at Γ. Spin–orbit coupling, which is left out, may narrow or close this gap. In our tests on 202 insulators with thallium, pooled over methods from PBE and r²SCAN to hybrids and G₀W₀, it took 0.15 eV off the gap in the median, and up to 1.0. Here k is in the reciprocal axes of the conventional cell."]}, "run_times": {"this_calculation": ["The learned potential PET-MAD, first guess at the structure, which DFT may not use (72 atoms): 20 s on 4 vCPUs (Intel Xeon).", "LDA single point, 4 runs (72 atoms): from 62 s to 2.0 min (both of those: 6 k-points, spin-polarised) on 16 vCPUs, summing to 6.9 min.", "LDA relaxation, 3 runs (72 atoms): from 1.9 min (6 k-points, 10 steps) to 5.2 min (12 k-points, 15 steps) on 16 vCPUs, summing to 9.3 min.", "LDA single point with band energies, 3 runs (72 atoms, 16 k-points): from 1.8 min (bands at 34 k-points) to 2.4 min (bands at 61 k-points) on 16 vCPUs (AMD EPYC), summing to 6.5 min.", "Together these used 6.1 vCPU-hours."]}}